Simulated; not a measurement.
{"material": "amorphous SiO₂/largely crystalline HfO₂ with an oxide layer of 50% Be and 50% V", "family": "dipole layers between amorphous silica and largely crystalline hafnia", "design": {"dopant": "V", "codopant": "Be", "share": 50}, "added_cations_1e14_per_cm2": {"Be": 3.63, "V": 3.63}, "method": "Learned potentials made this structure. NEP89 quenched the two films, and PET-MAD relaxed them, and then, with every mass set to 25 u, melted the middle of the stack at 5000 K, held it at 3200 K for 4.5 ps, cooled it to 1400 K in 9 ps and then to 100 K, and relaxed it. r²SCAN at 500 eV (PAW, Γ point, dipole correction) then relaxed it for up to 12 steps, towards 0.12 eV/Å. Atoms tagged 0 stayed where the potentials put them, and those tagged 2 moved as one body. The undoped stacks' and crystalline oxides' values were calculated beforehand in the DFT code, with the same PAW files. A threshold shift is the vacuum step of a blank, which is the same stack with a layer of HfO₂, less this stack's.", "check_against_measurements": "This method missed its check: for six elements, differences between mean shifts were 0.32 V off, where 0.25 was allowed and predicting no change gives 0.44. That supports a large change's direction, and not its size. The other quantities are unchecked. No measured shift was compared for Be. No measured shift was compared for V.", "limits": "There is no silicon channel, gate metal or fixed charge, and the layer was put at the interface by hand. The potentials have no explicit long-range electrostatics. PET-MAD's energies favour large dipoles more than r²SCAN's do, so it probably exaggerates differences between layers. The slab's free faces can set its gap. The melt's height is fixed by an assumed volume for each oxide, which the added thickness mostly repeats.", "note": "This is one small glass. Its step scatters from glass to glass by 0.6 to 1.2 V, depending on the layer, so only the mean of many is a prediction. A state's shares are as the DFT code divides it among the atoms, and another division would give other shares.", "zero_of_the_shifts": "The blank only adds HfO₂ to HfO₂, which should shift nothing, yet its vacuum step lies 0.26 ± 0.05 V from that of the stack with no layer, for an unknown cause. So the zero of these shifts is unsure by about that much, and those from the blank were mostly more negative than the measured ones.", "threshold_shift_of_all_cells_V": {"mean": 0.004, "standard_error": 0.084, "cells": 123, "mean_from_the_stack_with_no_layer": 0.261}, "r2SCAN": {"vacuum_step_hafnia_less_silica_eV": -0.184, "slab_gap_eV": 1.615, "highest_filled_state_shares": {"O": 0.96, "Si": 0.0, "Hf": 0.04, "V": 0.0, "Be": 0.0}, "lowest_empty_state_shares": {"O": 0.25, "Si": 0.01, "Hf": 0.01, "V": 0.71, "Be": 0.0}, "threshold_shift_V": -1.456, "largest_force_left_eV_per_angstrom": 1.362, "dopants": {"Be": {"effective_coordination_number": 3.21, "oxygen_bond_angstrom": 1.564, "share_of_its_oxygens_on_Si": 0.27, "share_of_its_oxygens_on_Hf": 0.73}, "V": {"effective_coordination_number": 3.86, "oxygen_bond_angstrom": 1.724, "share_of_its_oxygens_on_Si": 0.2, "share_of_its_oxygens_on_Hf": 0.67}}, "Si_O_Si_bridges": 44, "oxygens_on_one_Si": 8, "O_O_bonds": 0}, "HSE06_on_that_structure": {"vacuum_step_hafnia_less_silica_eV": -0.206, "slab_gap_eV": 2.769}, "structure_from_the_learned_potentials": {"cell_angstrom": [10.5, 10.5, 29.0], "elements": "O O Si O Si O Si O O O O Si O Si O O Si O O O O O O Si O O O O Si O O O Si Si Si O O Si O O Si O Si O O Si Si O O Si O Si Si O Si Si O O O O O O O O O O O Si O O Si Si O O Hf Hf O O O Hf Hf O O O O Hf Hf O Hf O Hf Hf O O O O O O O Hf Hf O O O O O O O O O Hf Hf O O O Hf Hf O O Hf O Hf O O O O Hf O Hf Hf O Hf Hf O O O O O Hf O Hf O O O V Be Be V O O O O O O O V O O O Be O Be O O O V", "tags": "0000110011101101010100000011000010000101101100111010111101000110010010101112212211121221222121112122111121111221121212222122211122211222121212211111111111111111111111", "positions_angstrom": [[2.664, 7.051, 7.629], [5.564, 3.476, 8.101], [6.219, 0.589, 7.131], [2.446, 10.055, 9.041], [3.757, 2.766, 11.89], [5.931, 9.375, 10.012], [6.163, 3.412, 6.6], [1.375, 8.033, 5.596], [6.9, 0.492, 13.294], [6.948, 7.55, 14.659], [8.289, 9.945, 15.337], [8.824, 4.387, 7.418], [3.145, 3.957, 12.756], [6.411, 1.682, 12.323], [7.292, 1.156, 8.243], [0.789, 5.638, 11.431], [5.41, 6.345, 6.107], [4.245, 7.225, 9.898], [6.736, 7.254, 5.797], [0.332, 10.079, 10.403], [0.376, 8.959, 7.848], [8.032, 5.595, 8.098], [9.531, 3.603, 8.658], [0.558, 3.048, 8.68], [3.46, 4.846, 8.679], [6.916, 9.828, 6.396], [2.67, 1.504, 11.847], [6.556, 1.304, 10.763], [0.179, 8.973, 6.25], [4.008, 6.889, 5.413], [3.392, 2.081, 8.701], [5.607, 4.732, 5.783], [0.192, 4.111, 11.514], [7.649, 8.38, 6.588], [3.836, 6.4, 8.556], [9.908, 4.815, 6.278], [5.872, 1.86, 6.134], [9.581, 9.569, 11.293], [5.21, 6.528, 7.705], [1.381, 7.77, 9.994], [8.008, 4.395, 12.755], [7.77, 8.082, 8.198], [5.614, 7.84, 10.585], [9.556, 6.652, 9.657], [9.162, 8.438, 5.95], [3.307, 0.58, 8.078], [8.05, 6.804, 9.124], [9.298, 10.222, 12.72], [9.082, 4.346, 11.527], [0.934, 4.253, 6.172], [0.463, 3.402, 12.977], [4.21, 3.451, 8.964], [7.017, 0.139, 9.752], [1.207, 0.096, 13.783], [1.122, 9.21, 9.271], [8.361, 0.236, 13.915], [0.987, 2.714, 5.55], [4.445, 3.359, 10.564], [1.383, 4.032, 7.702], [1.86, 5.415, 5.539], [4.829, 0.07, 7.827], [0.861, 3.226, 10.29], [8.366, 9.93, 10.284], [2.594, 0.757, 6.623], [7.766, 3.491, 6.619], [7.196, 3.033, 12.602], [0.278, 0.039, 5.743], [2.464, 6.873, 6.009], [5.417, 7.673, 12.205], [0.528, 1.597, 7.932], [0.186, 6.976, 10.749], [1.073, 1.298, 6.402], [7.152, 2.128, 19.161], [0.419, 3.087, 15.511], [9.434, 8.842, 19.248], [2.608, 8.817, 23.167], [1.138, 8.82, 21.773], [3.035, 3.761, 16.227], [9.108, 8.828, 21.566], [2.61, 1.815, 23.166], [6.402, 0.909, 17.681], [10.206, 0.068, 19.916], [2.383, 4.128, 18.997], [1.462, 0.068, 23.587], [5.001, 2.496, 17.599], [2.609, 5.313, 23.164], [0.026, 3.566, 22.051], [10.256, 3.476, 19.959], [7.862, 5.318, 23.151], [3.907, 7.065, 23.536], [5.272, 7.067, 22.061], [2.008, 3.774, 14.37], [3.906, 0.066, 23.542], [0.187, 5.198, 17.607], [10.328, 7.157, 19.913], [4.89, 1.957, 12.737], [9.109, 1.817, 21.569], [7.652, 5.507, 16.53], [1.141, 5.315, 21.768], [5.27, 0.067, 22.063], [3.946, 5.216, 19.38], [2.446, 1.557, 17.505], [7.699, 7.849, 18.811], [1.908, 5.662, 15.027], [3.854, 8.821, 21.581], [5.762, 9.875, 19.06], [5.321, 5.291, 14.559], [5.045, 7.092, 19.761], [5.313, 3.941, 19.796], [6.384, 8.818, 21.767], [5.273, 3.566, 22.06], [0.869, 6.923, 16.374], [2.632, 6.649, 17.385], [6.386, 1.815, 21.774], [5.858, 7.953, 17.122], [0.027, 7.067, 22.049], [9.382, 1.058, 16.37], [9.159, 7.07, 23.519], [6.716, 0.065, 23.585], [7.861, 8.818, 23.152], [9.112, 5.319, 21.566], [8.006, 7.489, 16.424], [1.462, 3.567, 23.587], [9.157, 0.07, 23.529], [3.858, 1.814, 21.58], [10.147, 2.22, 17.862], [9.089, 1.75, 19.498], [4.217, 7.408, 14.741], [7.864, 1.816, 23.157], [0.024, 0.07, 22.054], [3.906, 3.562, 23.536], [6.573, 3.944, 17.938], [1.278, 3.425, 17.534], [6.386, 5.318, 21.766], [6.717, 3.57, 23.582], [1.464, 7.064, 23.582], [4.725, 0.401, 16.414], [9.157, 3.569, 23.522], [3.852, 5.85, 15.998], [3.858, 5.313, 21.58], [9.687, 5.288, 19.41], [1.14, 1.818, 21.772], [6.718, 7.069, 23.58], [7.893, 4.844, 19.049], [3.755, 1.8, 16.539], [1.064, 9.786, 15.156], [8.711, 5.27, 15.384], [2.725, 0.622, 13.403], [8.797, 4.266, 14.206], [9.538, 6.598, 15.366], [6.895, 6.872, 10.237], [7.436, 2.313, 16.664], [8.393, 0.096, 18.054], [3.606, 9.722, 13.611], [5.012, 5.242, 17.578], [5.967, 8.202, 18.762], [7.098, 5.71, 12.764], [9.904, 8.024, 11.719], [0.423, 10.48, 16.283], [3.192, 8.486, 14.528], [3.023, 1.818, 14.711], [9.878, 3.036, 14.251], [9.867, 8.065, 17.409], [1.767, 8.422, 15.236], [9.108, 1.627, 14.387], [5.864, 6.687, 13.701]]}, "structure_after_r2SCAN": {"cell_angstrom": [10.5, 10.5, 29.0], "elements": "O O Si O Si O Si O O O O Si O Si O O Si O O O O O O Si O O O O Si O O O Si Si Si O O Si O O Si O Si O O Si Si O O Si O Si Si O Si Si O O O O O O O O O O O Si O O Si Si O O Hf Hf O O O Hf Hf O O O O Hf Hf O Hf O Hf Hf O O O O O O O Hf Hf O O O O O O O O O Hf Hf O O O Hf Hf O O Hf O Hf O O O O Hf O Hf Hf O Hf Hf O O O O O Hf O Hf O O O V Be Be V O O O O O O O V O O O Be O Be O O O V", "tags": "0000110011101101010100000011000010000101101100111010111101000110010010101112212211121221222121112122111121111221121212222122211122211222121212211111111111111111111111", "positions_angstrom": [[2.664, 7.051, 7.629], [5.564, 3.476, 8.101], [6.219, 0.589, 7.131], [2.446, 10.055, 9.041], [3.893, 2.974, 12.008], [5.934, 9.485, 9.968], [6.163, 3.412, 6.6], [1.375, 8.033, 5.596], [7.223, 0.794, 13.438], [7.235, 7.984, 14.392], [8.918, 10.1, 15.189], [8.824, 4.387, 7.418], [3.446, 4.262, 12.845], [6.582, 1.86, 12.397], [7.292, 1.156, 8.243], [0.853, 5.769, 11.367], [5.41, 6.345, 6.107], [4.234, 7.291, 9.859], [6.736, 7.254, 5.797], [0.334, 10.19, 10.306], [0.376, 8.959, 7.848], [8.032, 5.595, 8.098], [9.531, 3.603, 8.658], [0.558, 3.048, 8.68], [3.46, 4.846, 8.679], [6.916, 9.828, 6.396], [2.669, 1.838, 12.18], [6.721, 1.39, 10.848], [0.179, 8.973, 6.25], [4.008, 6.889, 5.413], [3.392, 2.081, 8.701], [5.607, 4.732, 5.783], [0.324, 4.237, 11.468], [7.649, 8.38, 6.588], [3.836, 6.4, 8.556], [9.908, 4.815, 6.278], [5.872, 1.86, 6.134], [9.634, 9.696, 11.25], [5.21, 6.528, 7.705], [1.371, 7.841, 9.987], [8.147, 4.599, 12.718], [7.77, 8.082, 8.198], [5.607, 7.946, 10.503], [9.516, 6.71, 9.712], [9.162, 8.438, 5.95], [3.307, 0.58, 8.078], [8.032, 6.811, 9.122], [9.589, 10.574, 12.586], [9.209, 4.363, 11.493], [0.934, 4.253, 6.172], [0.769, 3.713, 12.949], [4.21, 3.451, 8.964], [7.053, 0.221, 9.779], [1.446, 0.733, 14.497], [1.112, 9.251, 9.248], [8.775, 0.57, 13.878], [0.987, 2.714, 5.55], [4.471, 3.385, 10.567], [1.383, 4.032, 7.702], [1.86, 5.415, 5.539], [4.829, 0.07, 7.827], [0.928, 3.282, 10.264], [8.368, 9.946, 10.287], [2.594, 0.757, 6.623], [7.766, 3.491, 6.619], [7.199, 3.317, 12.628], [0.278, 0.039, 5.743], [2.464, 6.873, 6.009], [5.442, 7.872, 12.127], [0.528, 1.597, 7.932], [0.171, 7.092, 10.756], [1.073, 1.298, 6.402], [7.841, 3.299, 18.945], [0.671, 3.497, 15.376], [10.327, 9.95, 18.875], [3.404, 9.942, 23.076], [1.933, 9.945, 21.682], [3.299, 4.432, 16.379], [9.904, 9.954, 21.475], [3.405, 2.94, 23.075], [7.017, 1.839, 17.737], [10.971, 1.157, 19.824], [3.097, 5.031, 19.367], [2.258, 1.194, 23.497], [5.671, 3.482, 17.364], [3.404, 6.438, 23.073], [0.821, 4.692, 21.96], [10.934, 4.558, 19.794], [8.658, 6.444, 23.06], [4.702, 8.191, 23.446], [6.067, 8.193, 21.97], [2.267, 4.274, 14.468], [4.701, 1.192, 23.451], [0.79, 5.858, 17.628], [11.171, 8.26, 19.766], [5.022, 2.051, 12.751], [9.904, 2.943, 21.478], [8.021, 6.001, 16.281], [1.936, 6.441, 21.677], [6.065, 1.193, 21.973], [4.582, 6.312, 19.365], [3.117, 2.384, 17.841], [8.531, 9.034, 19.454], [2.273, 6.197, 14.924], [4.65, 9.947, 21.49], [6.456, 10.892, 19.165], [5.492, 5.697, 14.448], [5.814, 8.119, 19.712], [5.994, 5.05, 19.715], [7.18, 9.944, 21.677], [6.068, 4.692, 21.97], [1.213, 7.344, 16.308], [3.05, 7.21, 17.376], [7.182, 2.941, 21.683], [7.102, 8.903, 17.335], [0.823, 8.193, 21.959], [9.981, 1.862, 16.367], [9.955, 8.196, 23.428], [7.512, 1.191, 23.495], [8.657, 9.944, 23.062], [9.908, 6.445, 21.475], [8.538, 8.142, 15.988], [2.257, 4.693, 23.497], [9.953, 1.196, 23.438], [4.654, 2.94, 21.489], [10.769, 3.046, 17.806], [9.732, 2.743, 19.468], [4.576, 7.971, 14.822], [8.659, 2.942, 23.066], [0.819, 1.196, 21.963], [4.702, 4.688, 23.446], [7.173, 5.041, 17.896], [1.954, 4.233, 18.062], [7.182, 6.444, 21.676], [7.513, 4.696, 23.491], [2.26, 8.19, 23.491], [5.237, 1.176, 16.668], [9.952, 4.694, 23.431], [4.228, 6.404, 16.01], [4.654, 6.439, 21.49], [10.25, 6.471, 19.338], [1.936, 2.944, 21.681], [7.514, 8.195, 23.49], [8.439, 6.137, 18.919], [4.302, 2.581, 16.7], [1.405, 10.296, 15.81], [9.069, 5.713, 15.178], [2.911, 1.126, 13.782], [9.044, 4.573, 14.093], [10.029, 6.97, 15.132], [6.835, 6.907, 10.18], [8.166, 2.709, 16.406], [8.938, 0.996, 18.188], [3.783, 10.23, 13.811], [5.551, 6.231, 17.519], [6.945, 9.24, 18.971], [7.321, 5.982, 12.661], [9.932, 8.164, 11.737], [0.667, 10.798, 17.027], [3.497, 8.997, 14.729], [3.443, 2.397, 14.968], [10.18, 3.385, 14.097], [10.109, 8.376, 17.331], [2.153, 9.008, 15.518], [9.528, 1.944, 14.296], [6.127, 7.021, 13.572]]}, "run_times": ["melt and quench of 2 cells with the learned potential PET-MAD, 64 runs (166 atoms): 1,975 to 5,824 s each on 4 vCPUs (AMD EPYC, Intel Xeon).", "r²SCAN relaxation, 127 runs (166 atoms): 112 to 1,187 s each on 16 vCPUs (AMD EPYC, Intel Xeon).", "HSE06 single point, 4 runs (166 atoms): 580 to 856 s each on 16 vCPUs (AMD EPYC, Intel Xeon)."]}